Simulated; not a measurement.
{"formula": "Zr2FeAs", "space_group": "P2_1/m", "property": "magnetic ground state among collinear orders", "method": {"name": "r²SCAN", "program": "dft", "known_error": "On metals of V to Ni other than oxides and halides in our tests, it told rightly whether a magnet has a net moment or is an antiferromagnet in 82 of 96, made strong magnets' net moments 14% too large on average, and gave moments to 13 of 22 that have no magnetic order. Its competing phases and elements may have used any of our builds. Put on one zero, their energies agreed within 0.13 meV per atom in nine of ten, but about one magnetic run in fifty ended in another state."}, "notes": ["The moments are spins alone, and a site's is that within a sphere whose radius is about 0.4 of its atom's shortest bond.", "A label such as Zr1 counts that element's sites, in the structure's order.", "r²SCAN puts the magnetic metals Cr, Fe and Co too low in energy beside many of their compounds, so one that has been made can seem unstable, most of all where that element is among its competing phases.", "Plain r²SCAN's moments in the antiferromagnetic metals that we tested were about right where the measured ones are large, but 1 to 2 μB too high where those are about 2 μB or less. Plain r²SCAN also gives moments, small or large, to many metals that have no magnetic order."], "caution": "Some of these results are doubtful; see the notes after them.", "structure": {"cell": {"a": 5.426, "b": 3.691, "c": 7.712, "beta": 109.87}, "sites": [["Zr", "2e", 0.2033, 0.25, 0.4194], ["Zr", "2e", 0.7282, 0.25, 0.9362], ["Fe", "2e", 0.1208, 0.25, 0.7858], ["As", "2e", 0.631, 0.25, 0.2873]], "relaxed_in": "r²SCAN", "starting_structure": "a calculated one from the Alexandria database"}, "values": {"magnetic_order": "antiferromagnetic", "kind_of_order_is_decided_in_this_method": true, "net_moment_μB_per_formula_unit": 0.0, "site_moments_μB": {"Zr1": [0.16, -0.16], "Zr2": [0.03, -0.03], "Fe": [2.2, -2.2]}, "list_of_orders": [{"order": "spins opposed in none of the Fe–Fe pairs at 3.69 Å, all at 4.32 Å, half at 4.56 Å, half at 4.69 Å and 1/4 at 6.93 Å", "energy_meV_per_magnetic_atom": -43}, {"order": "spins opposed in none of the Fe–Fe pairs at 3.69 Å, all at 4.32 Å, all at 4.56 Å, none at 4.69 Å and half at 6.93 Å", "energy_meV_per_magnetic_atom": -40}, {"order": "the ground state's order (spins opposed in none of the Fe–Fe pairs at 3.69 Å, all at 4.32 Å, all at 4.56 Å, all at 4.69 Å and all at 6.93 Å)", "energy_meV_per_magnetic_atom": -39}, {"order": "spins opposed in none of the Fe–Fe pairs at 3.69 Å, all at 4.32 Å, half at 4.56 Å, half at 4.69 Å and 3/4 at 6.93 Å", "energy_meV_per_magnetic_atom": -38}, {"order": "parallel spins", "energy_meV_per_magnetic_atom": 0}, {"order": "spins opposed in all of the Fe–Fe pairs at 3.69 Å, half at 4.32 Å, half at 4.56 Å, half at 4.69 Å and half at 6.93 Å", "energy_meV_per_magnetic_atom": 48}]}, "ground_state": {"method": "r²SCAN", "program": "dft", "energy_above_hull_meV_per_atom": 140}, "notes_on_the_results": {"notes": ["By their coarse meshes of k-points, the list's energies can be several meV off.", "Spins are parallel out to 3.69 Å, and opposed in all of the Fe–Fe pairs at 4.36 Å and in all at 4.54 Å. The spins form alternating (001) layers, 3.1 to 4.1 Å apart.", "This is the lowest state found from 18 collinear starts. The list's distances and energies, per Fe, are from rougher runs with fewer k-points, on the structure relaxed from parallel spins. With the two compared states relaxed and with the full k-points, this state lies 44 meV per Fe below parallel spins. The order that is lowest in the list ends 0.2 meV per Fe above this one. The list leaves out further states, from −36 up."]}}